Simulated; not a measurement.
{"formula": "NaLaNiWO6", "space_group": "P2_1/m", "property": "magnetic ground state among collinear orders", "method": {"name": "r²SCAN+U (U = 2.4 eV on Ni and 3 eV on W)", "program": "dft", "known_error": "On oxides and halides with a U in our tests, it told rightly whether a magnet has a net moment or is an antiferromagnet in 158 of 184, missed measured ordered moments by 0.3 μB on average, and gave an order to 10 of 11 that really have none. Its competing phases and elements may have used one too. Put on one zero, their energies agreed within 0.13 meV per atom in nine of ten, but about one magnetic run in fifty ended in another state."}, "notes": ["The moments are spins alone, and a site's is that within a sphere whose radius is about 0.4 of its atom's shortest bond.", "A label such as O2 counts that element's sites, in the structure's order.", "The values with spin–orbit coupling rest on a further run, with no atom moved and the spins started along c. All the others leave it out.", "In our tests on oxides of divalent Mn or Ni, the gap in r²SCAN with a U was mostly too narrow, by up to 1.8 eV.", "With spin–orbit coupling a gap in r²SCAN+U is usually too narrow, so it needn't be nearer the real one than the gap without."], "caution": "Some of these results are doubtful; see the notes after them.", "values": {"magnetic_order": "antiferromagnetic", "kind_of_order_is_decided_in_this_method": true, "net_moment_μB_per_formula_unit": 0.0, "site_moments_μB": {"Ni": [1.71, -1.71], "O2": [0.04, -0.04]}, "with_spin_orbit": {"sizes_of_spin_moments_μB": {"Ni": 1.7}}, "without_it_on_the_same_k_points": {"sizes_of_spin_moments_μB": {"Ni": 1.71}}, "list_of_orders": [{"order": "the ground state's order (spins opposed in all of the Ni–Ni pairs at 5.48 Å, none at 5.50 Å, half at 5.52 Å and half at 5.56 Å)", "energy_meV_per_magnetic_atom": -6.4}, {"order": "spins opposed in none of the Ni–Ni pairs at 5.48 Å, none at 5.50 Å, all at 5.52 Å and half at 5.56 Å", "energy_meV_per_magnetic_atom": -4.9}, {"order": "spins opposed in all of the Ni–Ni pairs at 5.48 Å, none at 5.50 Å, half at 5.52 Å and none at 5.56 Å", "energy_meV_per_magnetic_atom": -3.6}, {"order": "spins opposed in half of the Ni–Ni pairs at 5.48 Å, all at 5.50 Å, 1/4 at 5.52 Å and half at 5.56 Å", "energy_meV_per_magnetic_atom": -3.3}, {"order": "parallel spins", "energy_meV_per_magnetic_atom": 0}]}, "structure": {"cell": {"a": 5.529, "b": 5.503, "c": 7.837, "beta": 90.24}, "sites": [["Na", "2e", 0.2344, 0.25, 0.5], ["La", "2e", 0.2513, 0.25, -0.0014], ["Ni", "2e", 0.7476, 0.25, 0.7471], ["W", "2e", 0.7503, 0.25, 0.2707], ["O", "2e", 0.6661, 0.25, 0.4933], ["O", "2e", 0.8235, 0.25, 0.0069], ["O", "4f", 0.0148, 0.5058, 0.7192], ["O", "4f", 0.4914, 0.51, 0.7998]], "relaxed_in": "r²SCAN+U (U = 2.4 eV on Ni and 3 eV on W)", "starting_structure": "a calculated one from the Open Quantum Materials Database"}, "ground_state": {"method": "r²SCAN+U", "program": "dft", "energy_above_hull_meV_per_atom": 0}, "notes_on_the_results": {"notes": ["By their coarse meshes of k-points, the list's energies can be several meV off.", "Spins are opposed in all of the Ni–Ni pairs at 5.48 Å and in none at 5.50 Å. The spins form alternating (101) layers, 4.5 Å apart.", "This is the lowest state found from 11 collinear starts. The list's distances and energies, per Ni, are from rougher runs with fewer k-points, on the structure relaxed from parallel spins. With the full k-points, and relaxed only where that promised a gain, this state lies 6.3 meV per Ni below parallel spins. Relaxing this order promised next to no gain, so its structure is the one to which the parallel start relaxed. The list leaves out further states, from −1.4 up.", "The ground state's band edges weren't searched for again with spin–orbit coupling, so its gap with that may be too wide."]}}